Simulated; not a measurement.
{"formula": "Rb2NaAlO3", "space_group": "C2/m", "property": "Bader charges", "method": {"name": "r²SCAN, with Bader's analysis of the density", "program": "our DFT code", "known_error": "In our tests on over 100 crystals, our DFT code's and VASP's mean charges of an element differed by 0.01 e in the median, and by about 0.3 e at most, in perchlorates, where our DFT code's match a calculation with all the electrons."}, "notes": ["Sites are numbered by element in the order of the structure's list, and are given only where an element's atoms differ by 0.05 e or more.", "A Bader charge is not an oxidation state: in a salt it's usually smaller, and in an alloy it also counts how the atoms share the space.", "Our own script averages the atoms' charges, and gives any maximum of the density on a bond between two like atoms of a non-metal or metalloid to those atoms.", "The remaining notes are on the crystal's structure and ground state.", "The gap in r²SCAN is typically 20 to 30% too narrow, by our tests."], "values": {"mean_charges_e": {"Rb": 0.81, "Na": 0.87, "Al": 2.52, "O": -1.67}, "charges_of_unlike_sites_e": {"O1": -1.71, "O2": -1.65}, "mean_basin_volumes_Å3": {"Rb": 24.5, "Na": 9.5, "Al": 3.7, "O": 19.5}}, "structure": {"cell": {"a": 6.541, "b": 11.705, "c": 6.456, "beta": 102.48}, "sites": [["Rb", "4g", 0, 0.1937, 0], ["Rb", "4h", 0, 0.2761, 0.5], ["Na", "4i", 0.3817, 0, 0.1343], ["Al", "4i", 0.1661, 0, 0.652], ["O", "4i", 0.1187, 0, 0.3612], ["O", "8j", 0.2027, 0.3806, 0.2227]], "relaxed_in": "r²SCAN", "starting_structure": "a calculated one, made by putting other elements into a structure from the Materials Project or the Crystallography Open Database and relaxing it with the learned potential PET-OMat"}, "ground_state": {"method": "r²SCAN", "program": "our DFT code", "energy_above_hull_meV_per_atom": 31, "magnetic_order": "none"}, "run_times": {"this_property": ["Our DFT code, r²SCAN single point with Bader charges (14 atoms, 192 k-points): 6 s on 16 vCPUs (Intel Xeon)."]}}